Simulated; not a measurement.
{"fragment": "Ni(CH2CHCH2)2", "formula": "NiC6H10", "covered_by": "H*, 8 in the cell, or 7.6 a nm²", "face": "δ-Ni₂Si(100)", "about": "Part of a network of reactions for the thermal atomic layer deposition of Ni2Si on itself. The slab was cut from the crystal at rev-vdW-DF2's lattice (a = 5.016, b = 3.715, c = 7.040 Å), and is 6.9 Å thick, with its lowest 44% of atoms held and Ni outermost. In rev-vdW-DF2 it had the lowest surface energy, by only 1 to 3%, of 57 endings of 9 low-index faces that aren't polar, each in its smallest cell, at chemical potentials midway between those of the film's equilibria with its two neighbouring solids. In rev-vdW-DF2's tests of this slab with Cl, CO and an adatom, a finer k-mesh than the energies' moved an energy of adsorption by up to 0.007 eV (0.5%), a wider cell (where the site was the same) by 0.009 eV (0.7%), and more held layers by 0.07 eV (5.0%), where the percentages are of those energies' mean size. The film is taken to be this form of the crystal, though it may grow in another, or be amorphous.", "method": "Plane-wave PAW DFT in our DFT code. rev-vdW-DF2 made the structures and vibrations, from starts that learned potentials proposed, and r²SCAN+rVV10, optB88-vdW and RPBE are single points on those structures. optB88-vdW is close kin to rev-vdW-DF2, so their agreement shows little. RPBE has no dispersion, so it binds large fragments too weakly, to the slab and to each other. A star marks what is adsorbed. Energies are electronic, with no zero-point energy unless they say so. PET-MAD ran with D3 dispersion. The slab is Ni48Si24, with its lowest 32 atoms held, in a cell of 1.05 nm² by 22.5 Å, with a dipole correction. Its k-mesh is 2×2 shifted for structures and 3×3 for energies, which are extrapolated from a Gaussian smearing of 0.2 eV. Each energy had a search for lower electronic states. rev-vdW-DF2's also tested for a magnet, and the other methods have spin only where it found one. In a bond or a structure the slab's atoms are marked (s) and the layer's (l), and z is from the slab's highest atom under the layer alone. Atoms count as bonded within 1.22 times the sum of their covalent radii plus 0.1 Å, and hollows of different stacking aren't told apart. Wavenumbers are with the slab held still, so by the reduced mass the stretch of a bond to one of its atoms is too low, by up to about half where that atom is much the lighter. The layer is held still too, so the stretch of a heavy atom's bond to one of its light atoms can be several times too low. The layer's copies are spectators, and whatever the equation names is added to them. Every structure has that same count, which stay whole on the slab but are arranged anew, and its energy is taken against the layer alone, as its own search arranged it, which needn't be the lowest way. What is added can squeeze the spectators into the rest of a small cell, which can cost more than on a wide face at this coverage. Only a metal atom that is added, bare or in a complex, may bond to spectators, and not if one of its ligands is their like. Any other bond to one counts as another species, and so as another step. Whether such a layer would form, or last at a process's temperature, isn't tested here.", "the_layer_alone_in_rev-vdW-DF2": {"copies_by_their_bonds": {"H to 2 Ni": 4, "H to 1 Ni and 1 Si": 4}}, "known_errors": ["Against 9 binding energies of H, O and small molecules on Ru, Rh and Ir, derived from measurements, the mean absolute error was 0.33 eV (29% of the mean size) in rev-vdW-DF2, 0.49 (43%) in r²SCAN+rVV10, 0.33 (29%) in optB88-vdW and 0.29 (25%) in RPBE. In rev-vdW-DF2, all of them were too strong. RPBE's error is mostly that of NH₃ and two alkanes, which it binds too weakly or not at all. In rev-vdW-DF2, 7 differences between them of over 0.2 eV (0.61 on average) were 25% off, and 100% had the right sign. So rev-vdW-DF2 missed our pass mark (0.2 eV and 25%, with differences under 50% off and 85% right in sign). Trends between faces are barely tested. No measured case had a halogen, a precursor or a large ligand, or was on Mo or a compound.", "In all 26 whole reactions that were checked against tabulated enthalpies (of metal halides, carbonyls and RuO₄), all four methods put the way from the gaseous precursor to the film too far uphill, by a mean 1.6 to 1.9 eV a molecule (47% to 57% of the mean size). Their spread doesn't show this error, and how it's shared among the steps is unknown.", "That check is of clean faces. Among spectators only two values were checked, water's binding among O on Ru and CO's barrier to burning among O on Rh (with 0.44 of a layer, against the measured 0.5), and the mean absolute error was 0.18 eV (20% of the mean size) in rev-vdW-DF2, 0.33 (37%) in r²SCAN+rVV10, 0.18 (21%) in optB88-vdW and 0.27 (30%) in RPBE. These are too few for a pass.", "A lower arrangement may exist. A fragment that is no step's reactant has seldom had such a start.", "Of 161 random states and tops on covered faces, a search twice as long from another seed found one lower by over 0.1 eV for 29 (18%), by 1.12 eV at most, and only a higher one for 25. It found one for 1 of the 2 that had none.", "In 14 random cases with no spin in the narrower cells, VASP's r²SCAN+rVV10 gave the saddles' heights over their two ends within 0.008 eV of this program's on average (1.0% of their mean size), and 0.04 eV at worst."], "search": "The learned potential PET-MAD relaxed 56 starts, and then 32 changes to the lowest. The starts brought the free molecule down onto the layer or into a hole in it, or took its poses from the clean face, so a lower form may lie behind a barrier. One more had DFT's state on the clean face, held while the spectators settled. Another learned potential relaxed the lowest again. DFT relaxed 6 of the proposed structures.", "reaction": "Ni(CH2CHCH2)2(g) → Ni(CH2CHCH2)2*", "its_energy_eV": {"covered": {"rev-vdW-DF2": -2.38, "r²SCAN+rVV10": -2.6, "optB88-vdW": -2.44, "RPBE": -0.7, "range": "1.90 eV, 94% of their mean size (0.22 eV without RPBE)", "signs": "agree"}, "clean": {"rev-vdW-DF2": -3.05, "r²SCAN+rVV10": -3.36, "optB88-vdW": -2.93, "RPBE": -1.37}}, "rise_from_the_clean_face_eV": {"rev-vdW-DF2": 0.67, "r²SCAN+rVV10": 0.76, "optB88-vdW": 0.49, "RPBE": 0.66, "range": "0.27 eV, 42% of their mean size (0.27 eV without RPBE)", "signs": "agree"}, "entrance": "PET-MAD pressed the molecule through the layer onto the slab and lifted it off in several ways, and DFT relaxed only the highest point of the lowest one or two, with the height of its centre held and springs that keep its bonds from stretching far, which can raise it. A point whose layer then moved by over 0.8 Å is passed over, so the easiest way in may be lower. It lay 3.5 Å from the slab, and at -0.32 eV against the free molecule in rev-vdW-DF2. So no clear barrier over the gas was seen, but the potential may hide one further in.", "in_rev-vdW-DF2": {"bonded": "Ni to 2 Ni and 2 Si; C to 1 Ni (×3); Ni to a spectator's H", "bonded_on_the_clean_face": "Ni to 3 Ni and 2 Si; C to 1 Ni (×4); C to 2 Ni; H to 1 Ni", "bonds_to_the_slab_Å": {"Ni1–Si(s)": [2.29, 2.56], "Ni1–Ni(s)": [2.63, 2.78], "C2–Ni(s)": [2.03], "C10–Ni(s)": [2.05], "C13–Ni(s)": [2.09]}, "own_bonds_Å": {"C2–C5": 1.44, "Ni1–C7": 2.13, "C5–C7": 1.41, "C10–C13": 1.4, "Ni1–C15": 2.12, "C13–C15": 1.46}, "bader_charge_e": -0.14, "bader_charges_e": {"Ni1": 0.24, "C2": -0.14, "C5": -0.06, "C7": -0.14, "C10": -0.13, "C13": -0.09, "C15": -0.12}, "work_function_eV": {"the_layer_alone": 5.42, "with_it": 4.52}, "wavenumbers_cm-1": "70 79 97 114 131 166 189 209 225 270 312 333 358 393 417 456 466 697 700 712 717 839 867 889 908 921 931 954 976 1000 1009 1167 1196 1230 1235 1368 1380 1428 1439 1478 1480 3001 3002 3023 3028 3029 3058 3073 3082 3112 3114", "to_the_nearest_spectators_Å": ["Ni1–H(l) 1.60", "H14–H(l) 2.31", "H4–H(l) 2.36"], "structure_Å": "Ni1 0.00 0.00 0.84; C2 3.13 -0.67 1.95; H3 3.94 -0.16 2.48; H4 3.34 -1.74 1.80; C5 1.81 -0.36 2.43; H6 1.70 0.61 2.92; C7 0.70 -1.23 2.42; H8 -0.12 -1.07 3.12; H9 0.87 -2.28 2.15; C10 0.89 3.37 2.09; H11 0.97 4.45 2.23; H12 1.75 2.79 2.42; C13 -0.39 2.79 2.00; H14 -1.24 3.48 1.89; C15 -0.72 1.39 2.26; H16 -1.80 1.22 2.32; H17 -0.22 0.97 3.13; Ni(s) 1.16 0.93 -1.33; Si(s) -1.08 1.31 -0.70; Si(s) 1.63 -1.25 -0.68; Ni(s) -2.56 -0.45 -0.16; Ni(s) 3.16 0.30 0.17; Ni(s) 0.53 2.93 0.13; H(l) -1.45 -0.63 1.03; H(l) -3.04 4.60 0.99; H(l) 5.05 -3.14 0.99"}, "notes": ["Ni(CH2CHCH2)2* is bound differently on the clean face (Ni to 3 Ni and 2 Si; C to 1 Ni (×4); C to 2 Ni; H to 1 Ni), so the two faces' values are of unlike states."], "run_times": ["a search for a fragment's layers with the learned potential PET-MAD (97 atoms): 1,831 s on 16 vCPUs (AMD EPYC).", "anneals by molecular dynamics, and relaxations with a learned potential, and not DFT (80 atoms): 147 s on one shared H100.", "relaxations with a learned potential, and not DFT, 2 runs (80 to 97 atoms): 1 to 2 s each on one shared H100.", "rev-vdW-DF2 relaxation of a slab in our DFT code, 11 runs (80 to 97 atoms): 53 to 751 s each on 16 vCPUs (AMD EPYC, Intel Xeon).", "rev-vdW-DF2 single point on a slab in our DFT code, with a search for lower electronic states, 7 runs (80 to 97 atoms): 20 to 515 s each on 16 vCPUs (AMD EPYC, Intel Xeon).", "a search for a fragment's poses with the learned potential PET-MAD (89 atoms): 1,311 s on 16 vCPUs (AMD EPYC).", "a search for a fragment's poses among spectators with the learned potential PET-MAD (97 atoms): 896 s on 16 vCPUs (AMD EPYC).", "a search for spectators' places around a held fragment with the learned potential PET-MAD (97 atoms): 141 s on 16 vCPUs (Intel Xeon).", "r²SCAN+rVV10 single point on a slab in our DFT code, with a search for lower electronic states, 4 runs (80 to 97 atoms): 134 to 312 s each on 16 vCPUs (AMD EPYC, Intel Xeon).", "optB88-vdW single point on a slab in our DFT code, with a search for lower electronic states, 4 runs (80 to 97 atoms): 33 to 72 s each on 16 vCPUs (AMD EPYC, Intel Xeon).", "RPBE single point on a slab in our DFT code, with a search for lower electronic states, 4 runs (80 to 97 atoms): 46 to 117 s each on 16 vCPUs (AMD EPYC, Intel Xeon).", "rev-vdW-DF2 force constants of an adsorbate by finite differences in our DFT code, 3 runs (97 atoms): 446 to 878 s each on 16 vCPUs (AMD EPYC, Intel Xeon).", "rev-vdW-DF2 relaxation with a molecule's height held in our DFT code, with the learned potential PET-MAD choosing the steps, 2 runs (97 atoms): 191 to 193 s each on 16 vCPUs (AMD EPYC)."]}